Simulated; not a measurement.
{"material": "Ti₄P₃ on β-Ga₂O₃(100)", "family": "contacts to zinc oxide and gallium oxide", "design": {"semiconductor": "beta-Ga2O3", "face": "(100)", "contact": "Ti4P3"}, "name": "Ti₄P₃ on β-Ga₂O₃(100)", "semiconductor": "beta-Ga2O3", "semiconductor_face": "(100)", "contact": "Ti4P3", "contact_structure": "relaxed from COD 1539452", "contact_space_group": "I-43d", "spin": "none, so any magnetic order is left out", "terminating_element": null, "segregated_element": null, "method": "Periodic cells of alternating semiconductor and contact, each with two interfaces and its own orientation of the contact, which takes the strain. The learned potential PET-MAD chose each cell's endings and arrangement. The DFT code then relaxed all but the semiconductor's middle in r²SCAN (PAW, 480 eV). A barrier joins r²SCAN's Fermi level to the bulk's HSE06 band edges through the electrostatic potential in that middle. It and the interface energy are means of the cell's two interfaces. The interface energy is against the bulk semiconductor and the strained contact, whose strain energy is the learned potential's, at the chemical potentials given, which are in the middle of any range that is left free, and against the pure element for any added atoms. That with no reservoir has each cell at the potentials that favour it least, of those that the two crystals allow. A relaxation has settled once its forces are under 0.12 eV/Å and the next step promises under 0.03 eV, or once they are under 0.35 eV/Å and two steps have gained under 0.03 eV.", "check_against_measurements": {"summary": "This method failed its comparison with measurements on such contacts. Against published electron barriers of 28 contacts on ZnO and β-Ga₂O₃, it was 0.57 eV off (root mean square), and 0.28 eV too low on average. The difference between two contacts was 0.75 eV off, which is worse than the 0.25 eV of predicting none, as it makes barriers vary with the metal far more than measured ones do. Compounds and interface energies are unchecked. That comparison came before the search was made to favour stoichiometric faces, and a rerun of most of its cases was still worse than predicting none. The calculated gaps of ZnO and β-Ga₂O₃ are only 2.50 and 4.19 eV, against a measured 3.35 (as quoted in Allen's thesis, University of Canterbury, 2008) and 4.88 (as quoted by Mock et al., Physical Review B 96, 245205, 2017), so hole barriers are probably too low. So these values are this method's, and aren't known to be a real contact's.", "properties": {}}, "notes": ["every interface is clean and at 0 K; the search lets the outer 3 to 4 Å of each crystal mix, which for a reactive metal can take up most or all of the contact, as that may be only 11 Å thick", "the search is short and can miss the lowest arrangement, and the barriers have no image lowering or band bending", "the k-mesh is shifted to leave out the zone's centre, so states at a band's very edge aren't sampled; a negative barrier means that the Fermi level lies in the band, and its size is rough", "in choosing the cells, any more or less O than a stoichiometric face has was priced at whichever end of the semiconductor's range of chemical potentials favours it least"], "caution": "Some of these results are doubtful; see the notes after them.", "electron_barrier_eV": 0.11, "hole_barrier_eV": 4.07, "hse06_band_gap_eV": 4.19, "interface_energy_J_per_m2": -1.79, "interface_energy_with_no_reservoir_J_per_m2": 0.93, "values_are": "means over the cells", "cells_without_a_result": 0, "barrier_standard_error_eV": 0.27, "barrier_standard_error_is": "from the 0.27 eV by which such a contact's cells usually scatter", "chemical_potentials_against_the_elements_eV": {"Ga": -2.61, "O": -1.74, "Ti": -1.1, "P": -1.47}, "cells": [{"contact_face": "(211)", "contact_strains_percent": [6.9, -1.9], "area_angstrom2": 70.6, "formula": "Ga68O112P24Ti38", "electron_barrier_eV": 0.11, "hole_barrier_eV": 4.07, "interface_energy_J_per_m2": -1.79, "rough_electron_barriers_at_the_semiconductors_upper_and_lower_faces_from_the_field_in_its_middle_eV": [0.21, 0.01], "k_mesh": [4, 4, 1], "largest_force_eV_per_angstrom": 0.077, "relaxation_settled": true, "thickest_mixed_layer_angstrom": 0.7, "contact_atoms": 62, "contact_atoms_over_3.6_angstrom_from_the_semiconductors": 33, "structure_from_the_learned_potential": {"lattice_angstrom": [[3.038, 5.808, 0.0], [-9.115, 5.808, 0.0], [-2.753, 2.018, 40.807]], "species": ["Ti", "Ti", "P", "P", "Ti", "Ti", "P", "P", "P", "P", "Ti", "Ti", "Ga", "Ti", "O", "Ti", "Ti", "O", "O", "Ti", "O", "Ga", "O", "O", "O", "O", "O", "O", "O", "O", "O", "O", "O", "Ga", "O", "Ga", "Ga", "Ga", "Ga", "Ga", "Ga", "Ga", "O", "O", "O", "O", "O", "O", "O", "O", "Ga", "Ga", "Ga", "Ga", "Ga", "Ga", "Ga", "Ga", "O", "O", "O", "O", "O", "O", "O", "O", "O", "O", "O", "O", "O", "O", "O", "O", "Ga", "Ga", "Ga", "Ga", "Ga", "Ga", "Ga", "Ga", "O", "O", "O", "O", "O", "O", "O", "O", "Ga", "Ga", "Ga", "Ga", "Ga", "Ga", "Ga", "Ga", "O", "O", "O", "O", "O", "O", "O", "O", "O", "O", "O", "O", "O", "O", "O", "O", "Ga", "Ga", "Ga", "Ga", "Ga", "Ga", "Ga", "Ga", "O", "O", "O", "O", "O", "O", "O", "O", "Ga", "Ga", "Ga", "Ga", "Ga", "Ga", "Ga", "Ga", "O", "O", "O", "O", "O", "O", "O", "O", "O", "O", "O", "O", "O", "O", "O", "O", "Ga", "Ga", "Ga", "Ga", "Ga", "Ga", "Ga", "Ga", "O", "O", "O", "O", "O", "O", "O", "O", "Ga", "Ga", "Ga", "Ga", "Ga", "Ga", "Ga", "O", "O", "Ga", "O", "O", "O", "O", "O", "O", "O", "O", "O", "Ti", "Ga", "Ti", "O", "O", "O", "O", "Ti", "Ga", "O", "Ti", "Ti", "Ti", "P", "P", "P", "Ti", "P", "Ti", "P", "P", "Ti", "Ti", "Ti", "Ti", "Ti", "Ti", "P", "P", "Ti", "Ti", "P", "P", "P", "P", "Ti", "Ti", "Ti", "Ti", "Ti", "Ti", "P", "P", "Ti", "Ti", "P", "P", "P", "P", "Ti", "Ti", "Ti", "Ti"], "cartesian_positions_angstrom": [[-0.55, 3.154, -16.877], [1.079, 5.855, -16.771], [-8.612, 5.725, -16.424], [-1.557, 5.344, -16.304], [-1.78, 7.815, -15.9], [-6.471, 6.799, -15.784], [-4.753, 4.596, -15.692], [-4.268, 8.142, -15.605], [1.391, 3.309, -15.441], [-2.306, 2.183, -15.406], [-5.636, 9.952, -14.545], [-0.117, 1.453, -14.44], [-0.924, 7.191, -13.55], [-3.763, 7.297, -13.308], [2.577, 5.678, -13.41], [-1.656, 4.071, -13.331], [-4.671, 4.427, -13.156], [-2.992, 5.517, -13.154], [-0.258, 5.468, -13.168], [1.317, 4.372, -13.058], [-5.41, 6.171, -13.105], [-7.061, 7.079, -13.038], [-0.14, 2.871, -12.887], [-6.205, 8.861, -12.837], [-3.074, 9.02, -12.814], [-3.21, 3.013, -12.744], [-7.525, 7.349, -11.115], [-1.548, 4.186, -11.09], [-4.437, 7.476, -11.1], [1.456, 4.227, -11.029], [-4.577, 4.326, -10.998], [-1.544, 7.412, -11.045], [-1.568, 1.57, -10.942], [-5.977, 8.836, -10.868], [-4.542, 10.088, -10.882], [-0.082, 2.778, -10.852], [-3.024, 8.836, -10.781], [-3.06, 2.834, -10.786], [-1.538, 5.799, -10.106], [-4.53, 5.925, -10.031], [1.482, 5.814, -9.986], [-7.58, 5.844, -9.959], [-0.057, 5.804, -9.018], [-3.017, 5.849, -9.02], [-0.017, 0.07, -9.005], [-6.037, 5.934, -8.997], [-6.08, 8.7, -8.964], [0.012, 2.883, -8.954], [-3.048, 2.911, -8.897], [-3.023, 8.711, -8.888], [1.526, 2.922, -7.878], [-4.566, 8.74, -7.864], [-1.506, 2.922, -7.865], [-4.554, 2.928, -7.82], [-3.029, 5.745, -7.046], [-0.011, 5.739, -7.043], [-6.083, 11.563, -7.037], [-6.066, 5.759, -7.036], [-4.558, 10.367, -7.047], [1.519, 4.538, -7.039], [-1.517, 4.522, -6.995], [-4.553, 4.552, -6.996], [-1.522, 1.336, -6.913], [-7.595, 7.156, -6.909], [-4.554, 7.159, -6.903], [-1.515, 7.139, -6.891], [-3.039, 5.96, -5.073], [0.008, 5.956, -5.076], [-6.082, 5.961, -5.073], [0.001, 0.15, -5.077], [-3.038, 8.578, -4.931], [-3.038, 2.77, -4.931], [-6.076, 8.578, -4.931], [0.0, 2.77, -4.931], [-1.519, 7.369, -4.864], [-1.519, 1.561, -4.864], [-4.557, 7.369, -4.864], [-7.596, 7.369, -4.864], [-3.038, 4.38, -4.054], [0.0, 4.38, -4.054], [-6.076, 4.38, -4.054], [-6.076, 10.188, -4.054], [-1.519, 4.423, -3.02], [1.519, 4.423, -3.02], [-4.557, 4.423, -3.02], [-4.557, 10.231, -3.02], [-1.519, 7.234, -2.931], [-1.519, 1.426, -2.931], [-4.557, 7.234, -2.931], [-7.596, 7.234, -2.931], [0.0, 7.276, -1.897], [0.0, 1.469, -1.897], [-3.038, 7.276, -1.897], [-6.076, 7.276, -1.897], [-1.519, 4.288, -1.087], [1.519, 4.288, -1.087], [-4.557, 4.288, -1.087], [-4.557, 10.096, -1.087], [0.0, 3.079, -1.02], [-6.076, 8.886, -1.02], [-3.038, 3.079, -1.02], [-3.038, 8.886, -1.02], [0.0, 5.69, -0.913], [-6.076, 11.498, -0.913], [-3.038, 5.69, -0.913], [-6.076, 5.69, -0.913], [-1.519, 4.504, 0.913], [1.519, 4.504, 0.913], [-4.557, 4.504, 0.913], [-4.557, 10.312, 0.913], [-1.519, 7.116, 1.02], [-1.519, 1.308, 1.02], [-4.557, 7.116, 1.02], [-7.596, 7.116, 1.02], [0.0, 5.907, 1.087], [0.0, 0.099, 1.087], [-3.038, 5.907, 1.087], [-6.076, 5.907, 1.087], [-1.519, 2.918, 1.897], [1.519, 2.918, 1.897], [-4.557, 2.918, 1.897], [-4.557, 8.726, 1.897], [0.0, 2.961, 2.931], [-6.076, 8.769, 2.931], [-3.038, 2.961, 2.931], [-3.038, 8.769, 2.931], [0.0, 5.772, 3.02], [-6.076, 11.58, 3.02], [-3.038, 5.772, 3.02], [-6.076, 5.772, 3.02], [1.519, 5.814, 4.054], [-7.596, 5.814, 4.054], [-1.519, 5.814, 4.054], [-4.557, 5.814, 4.054], [0.0, 2.826, 4.864], [-6.076, 8.634, 4.864], [-3.038, 2.826, 4.864], [-3.038, 8.634, 4.864], [-7.596, 7.424, 4.931], [-4.557, 7.424, 4.931], [-1.519, 1.616, 4.931], [-1.519, 7.424, 4.931], [1.509, 4.234, 5.073], [-4.549, 10.035, 5.069], [-1.531, 4.23, 5.076], [-4.544, 4.23, 5.073], [-6.077, 8.868, 6.889], [-0.012, 3.061, 6.899], [-3.013, 8.837, 6.914], [-3.047, 3.035, 6.944], [-6.071, 5.612, 6.97], [-6.083, 11.436, 6.984], [-3.022, 5.623, 7.032], [-0.022, 5.655, 7.003], [-4.558, 10.235, 7.044], [-4.549, 4.425, 7.05], [1.5, 4.453, 7.051], [-1.514, 4.429, 7.061], [-6.081, 7.247, 7.744], [-0.018, 1.447, 7.779], [-2.983, 7.248, 7.843], [-0.034, 7.248, 7.878], [-4.56, 7.237, 8.792], [-7.596, 7.282, 8.793], [-1.515, 1.461, 8.861], [-1.522, 7.229, 9.006], [-4.551, 10.158, 9.029], [-4.565, 4.316, 9.058], [1.488, 4.392, 9.044], [-1.486, 4.394, 9.095], [-6.086, 10.224, 10.041], [-6.086, 4.392, 10.084], [-3.034, 4.287, 10.046], [0.02, 4.37, 10.153], [-4.638, 7.383, 10.622], [-7.618, 7.321, 10.664], [-1.456, 1.464, 10.736], [-6.126, 8.561, 10.89], [-6.058, 6.048, 10.998], [-1.531, 7.408, 10.931], [-3.134, 8.533, 10.961], [0.056, 0.219, 10.986], [-2.967, 2.669, 10.965], [0.012, 2.726, 11.012], [-3.162, 5.901, 11.104], [0.155, 5.907, 11.282], [-4.324, 4.161, 12.865], [-1.705, 7.06, 12.888], [-1.555, 4.527, 13.228], [-3.142, 5.526, 13.022], [-6.306, 6.632, 13.417], [-0.046, 5.81, 13.45], [1.91, 5.324, 13.597], [-5.853, 8.656, 13.634], [0.413, 2.397, 13.868], [-4.431, 6.545, 14.027], [-4.463, 2.796, 14.067], [-4.039, 8.78, 14.152], [-2.683, 1.822, 14.142], [0.281, 0.557, 14.342], [1.783, 3.57, 14.52], [-1.25, 3.168, 14.65], [-7.066, 5.206, 15.532], [0.101, 4.859, 15.741], [-3.132, 4.171, 16.093], [-4.81, 6.188, 16.099], [-2.527, 7.719, 16.207], [-0.058, 7.253, 16.237], [-0.692, 1.332, 16.519], [-6.076, 8.384, 16.579], [-3.974, 9.45, 17.418], [-1.051, 3.668, 17.501], [1.772, 4.644, 17.506], [-7.671, 6.666, 17.56], [-4.318, 3.213, 18.086], [-2.815, 6.073, 18.018], [-0.413, 6.13, 18.44], [-5.279, 5.485, 18.422], [-1.352, 1.368, 19.089], [-5.667, 7.927, 19.081], [-5.534, 10.792, 19.103], [0.884, 2.826, 19.116], [-3.218, 8.039, 19.523], [-2.502, 3.552, 19.636], [-0.426, 4.624, 20.354], [-6.526, 4.573, 20.347], [-3.856, 5.508, 20.606], [-1.058, 7.563, 20.612], [2.261, 4.061, 20.978], [0.802, 1.116, 20.956], [-5.912, 7.009, 21.352], [1.355, 6.361, 21.39], [-3.803, 8.033, 22.128], [-2.071, 2.974, 22.132], [-1.989, 5.951, 22.11], [-4.595, 3.693, 22.19], [0.358, 3.077, 22.497], [-4.985, 10.231, 22.48], [-5.963, 5.528, 23.264], [0.062, 5.43, 23.276], [-0.27, 0.505, 23.55], [-6.585, 8.369, 23.514]]}, "structure_relaxed_in_r2scan": {"lattice_angstrom": [[3.038, 5.808, 0.0], [-9.115, 5.808, 0.0], [-2.688, 1.91, 40.791]], "species": ["Ti", "Ti", "P", "P", "Ti", "Ti", "P", "P", "P", "P", "Ti", "Ti", "Ga", "Ti", "O", "Ti", "Ti", "O", "O", "Ti", "O", "Ga", "O", "O", "O", "O", "O", "O", "O", "O", "O", "O", "O", "Ga", "O", "Ga", "Ga", "Ga", "Ga", "Ga", "Ga", "Ga", "O", "O", "O", "O", "O", "O", "O", "O", "Ga", "Ga", "Ga", "Ga", "Ga", "Ga", "Ga", "Ga", "O", "O", "O", "O", "O", "O", "O", "O", "O", "O", "O", "O", "O", "O", "O", "O", "Ga", "Ga", "Ga", "Ga", "Ga", "Ga", "Ga", "Ga", "O", "O", "O", "O", "O", "O", "O", "O", "Ga", "Ga", "Ga", "Ga", "Ga", "Ga", "Ga", "Ga", "O", "O", "O", "O", "O", "O", "O", "O", "O", "O", "O", "O", "O", "O", "O", "O", "Ga", "Ga", "Ga", "Ga", "Ga", "Ga", "Ga", "Ga", "O", "O", "O", "O", "O", "O", "O", "O", "Ga", "Ga", "Ga", "Ga", "Ga", "Ga", "Ga", "Ga", "O", "O", "O", "O", "O", "O", "O", "O", "O", "O", "O", "O", "O", "O", "O", "O", "Ga", "Ga", "Ga", "Ga", "Ga", "Ga", "Ga", "Ga", "O", "O", "O", "O", "O", "O", "O", "O", "Ga", "Ga", "Ga", "Ga", "Ga", "Ga", "Ga", "O", "O", "Ga", "O", "O", "O", "O", "O", "O", "O", "O", "O", "Ti", "Ga", "Ti", "O", "O", "O", "O", "Ti", "Ga", "O", "Ti", "Ti", "Ti", "P", "P", "P", "Ti", "P", "Ti", "P", "P", "Ti", "Ti", "Ti", "Ti", "Ti", "Ti", "P", "P", "Ti", "Ti", "P", "P", "P", "P", "Ti", "Ti", "Ti", "Ti", "Ti", "Ti", "P", "P", "Ti", "Ti", "P", "P", "P", "P", "Ti", "Ti", "Ti", "Ti"], "cartesian_positions_angstrom": [[-0.576, 3.293, -16.934], [1.027, 6.032, -16.839], [-8.674, 5.811, -16.466], [-1.583, 5.448, -16.33], [-1.828, 7.863, -15.924], [-6.601, 6.995, -15.894], [-4.853, 4.691, -15.697], [-4.305, 8.185, -15.523], [1.327, 3.413, -15.469], [-2.326, 2.325, -15.423], [-5.686, 10.028, -14.588], [-0.111, 1.483, -14.439], [-0.878, 7.17, -13.645], [-3.744, 7.256, -13.292], [2.558, 5.725, -13.402], [-1.673, 4.007, -13.399], [-4.632, 4.388, -13.209], [-2.976, 5.462, -13.208], [-0.276, 5.462, -13.161], [1.313, 4.407, -13.062], [-5.384, 6.13, -13.011], [-7.01, 7.084, -13.06], [-0.11, 2.87, -12.859], [-6.204, 8.876, -12.833], [-3.026, 8.944, -12.76], [-3.173, 2.938, -12.698], [-7.517, 7.358, -11.08], [-1.545, 4.176, -11.013], [-4.448, 7.479, -11.014], [1.462, 4.226, -11.0], [-4.548, 4.301, -10.944], [-1.55, 7.419, -10.908], [-1.549, 1.57, -10.866], [-5.971, 8.823, -10.876], [-4.534, 10.076, -10.833], [-0.074, 2.795, -10.864], [-3.006, 8.822, -10.774], [-3.056, 2.832, -10.77], [-1.536, 5.784, -10.06], [-4.534, 5.905, -10.017], [1.492, 5.798, -9.966], [-7.577, 5.853, -9.959], [-0.039, 5.787, -8.969], [-3.029, 5.838, -8.969], [-0.006, 0.049, -8.965], [-6.042, 5.921, -8.96], [-6.078, 8.712, -8.931], [0.023, 2.877, -8.924], [-3.038, 2.908, -8.851], [-3.023, 8.734, -8.846], [1.531, 2.924, -7.869], [-4.568, 8.745, -7.858], [-1.493, 2.921, -7.86], [-4.55, 2.93, -7.812], [-3.029, 5.735, -7.039], [-0.006, 5.731, -7.035], [-6.078, 11.554, -7.029], [-6.065, 5.749, -7.03], [-4.557, 10.354, -6.978], [1.523, 4.526, -6.978], [-1.512, 4.514, -6.949], [-4.553, 4.541, -6.936], [-1.514, 1.334, -6.876], [-7.593, 7.155, -6.873], [-4.558, 7.16, -6.868], [-1.514, 7.136, -6.858], [-3.037, 5.968, -5.038], [0.009, 5.964, -5.04], [-6.081, 5.969, -5.037], [0.001, 0.158, -5.04], [-3.038, 8.578, -4.931], [-3.038, 2.77, -4.931], [-6.076, 8.578, -4.931], [0.0, 2.77, -4.931], [-1.519, 7.369, -4.864], [-1.519, 1.561, -4.864], [-4.557, 7.369, -4.864], [-7.596, 7.369, -4.864], [-3.038, 4.38, -4.054], [0.0, 4.38, -4.054], [-6.076, 4.38, -4.054], [-6.076, 10.188, -4.054], [-1.519, 4.423, -3.02], [1.519, 4.423, -3.02], [-4.557, 4.423, -3.02], [-4.557, 10.231, -3.02], [-1.519, 7.234, -2.931], [-1.519, 1.426, -2.931], [-4.557, 7.234, -2.931], [-7.596, 7.234, -2.931], [0.0, 7.276, -1.897], [0.0, 1.469, -1.897], [-3.038, 7.276, -1.897], [-6.076, 7.276, -1.897], [-1.519, 4.288, -1.087], [1.519, 4.288, -1.087], [-4.557, 4.288, -1.087], [-4.557, 10.096, -1.087], [0.0, 3.079, -1.02], [-6.076, 8.886, -1.02], [-3.038, 3.079, -1.02], [-3.038, 8.886, -1.02], [0.0, 5.69, -0.913], [-6.076, 11.498, -0.913], [-3.038, 5.69, -0.913], [-6.076, 5.69, -0.913], [-1.519, 4.504, 0.913], [1.519, 4.504, 0.913], [-4.557, 4.504, 0.913], [-4.557, 10.312, 0.913], [-1.519, 7.116, 1.02], [-1.519, 1.308, 1.02], [-4.557, 7.116, 1.02], [-7.596, 7.116, 1.02], [0.0, 5.907, 1.087], [0.0, 0.099, 1.087], [-3.038, 5.907, 1.087], [-6.076, 5.907, 1.087], [-1.519, 2.918, 1.897], [1.519, 2.918, 1.897], [-4.557, 2.918, 1.897], [-4.557, 8.726, 1.897], [0.0, 2.961, 2.931], [-6.076, 8.769, 2.931], [-3.038, 2.961, 2.931], [-3.038, 8.769, 2.931], [0.0, 5.772, 3.02], [-6.076, 11.58, 3.02], [-3.038, 5.772, 3.02], [-6.076, 5.772, 3.02], [1.519, 5.814, 4.054], [-7.596, 5.814, 4.054], [-1.519, 5.814, 4.054], [-4.557, 5.814, 4.054], [0.0, 2.826, 4.864], [-6.076, 8.634, 4.864], [-3.038, 2.826, 4.864], [-3.038, 8.634, 4.864], [-7.596, 7.424, 4.931], [-4.557, 7.424, 4.931], [-1.519, 1.616, 4.931], [-1.519, 7.424, 4.931], [1.514, 4.223, 5.039], [-4.549, 10.026, 5.034], [-1.519, 4.219, 5.042], [-4.544, 4.221, 5.039], [-6.076, 8.848, 6.858], [-0.004, 3.039, 6.871], [-3.006, 8.824, 6.873], [-3.037, 3.018, 6.892], [-6.06, 5.607, 6.929], [-6.073, 11.425, 6.935], [-3.007, 5.61, 6.965], [-0.014, 5.633, 6.97], [-4.546, 10.226, 7.046], [-4.536, 4.418, 7.064], [1.511, 4.438, 7.059], [-1.509, 4.41, 7.087], [-6.074, 7.229, 7.761], [0.006, 1.422, 7.785], [-2.97, 7.224, 7.823], [-0.03, 7.234, 7.861], [-4.538, 7.219, 8.752], [-7.585, 7.252, 8.792], [-1.51, 1.435, 8.814], [-1.511, 7.2, 8.954], [-4.532, 10.122, 8.98], [-4.524, 4.281, 9.02], [1.503, 4.345, 9.012], [-1.495, 4.336, 9.079], [-6.06, 10.133, 10.024], [-6.058, 4.301, 10.049], [-3.031, 4.271, 10.121], [0.027, 4.316, 10.131], [-4.557, 7.228, 10.612], [-7.584, 7.226, 10.708], [-1.452, 1.419, 10.692], [-6.06, 8.463, 10.815], [-6.025, 5.952, 10.914], [-1.564, 7.265, 10.952], [-3.107, 8.475, 10.917], [0.04, 0.153, 10.891], [-2.988, 2.594, 10.931], [0.03, 2.661, 10.95], [-3.091, 5.906, 11.045], [0.167, 5.874, 11.216], [-4.293, 4.238, 12.83], [-1.697, 6.997, 12.933], [-1.365, 4.483, 13.066], [-3.072, 5.395, 13.447], [-6.322, 6.73, 13.31], [0.007, 5.834, 13.406], [1.936, 5.391, 13.601], [-5.936, 8.738, 13.533], [0.433, 2.46, 13.903], [-4.493, 6.704, 13.969], [-4.461, 2.809, 13.995], [-4.073, 8.865, 13.909], [-2.67, 1.849, 14.097], [0.264, 0.625, 14.413], [1.791, 3.623, 14.535], [-1.315, 3.22, 14.543], [-7.034, 5.297, 15.452], [0.061, 4.936, 15.733], [-3.178, 4.322, 15.897], [-4.833, 6.368, 15.997], [-2.584, 7.88, 16.154], [-0.148, 7.368, 16.172], [-0.766, 1.414, 16.511], [-6.169, 8.495, 16.569], [-4.051, 9.532, 17.342], [-1.198, 3.728, 17.422], [1.698, 4.692, 17.523], [-7.723, 6.742, 17.527], [-4.373, 3.387, 18.011], [-2.835, 6.215, 17.966], [-0.45, 6.197, 18.367], [-5.326, 5.595, 18.359], [-1.4, 1.469, 19.042], [-5.69, 7.977, 19.066], [-5.593, 10.891, 19.071], [0.846, 2.889, 19.076], [-3.263, 8.118, 19.463], [-2.547, 3.63, 19.577], [-0.441, 4.689, 20.267], [-6.581, 4.618, 20.288], [-3.906, 5.556, 20.563], [-1.105, 7.645, 20.521], [2.249, 4.137, 20.941], [0.782, 1.222, 20.897], [-5.95, 7.028, 21.329], [1.347, 6.424, 21.341], [-3.85, 8.078, 22.09], [-2.071, 3.01, 22.079], [-2.027, 6.026, 22.021], [-4.604, 3.736, 22.126], [0.352, 3.18, 22.412], [-5.011, 10.24, 22.453], [-5.968, 5.511, 23.23], [-0.008, 5.503, 23.19], [-0.298, 0.417, 23.574], [-6.655, 8.366, 23.488]]}}], "notes_on_the_results": {"notes": ["in cell 1 one or more of the contact's atoms have at least four O neighbours, as in their oxide, which the mixed layer's thickness can miss; the barrier is that of this reacted interface", "in cell 1 the two interfaces together hold much more O than the semiconductor's formula gives, as the search could add and remove atoms; a real contact with less O to draw on could have another barrier", "at electron barriers under 0.31 eV the Fermi level is inside r²SCAN's own conduction band, whose electrons may hold the barrier up", "a negative interface energy may mean that the two crystals gain by reacting, or may come from where a free chemical potential was put in its range. The barrier is that of the arrangements found, and another search could give a different one", "the search could add or remove atoms at the chemical potentials given, as if from a reservoir, and the interface energy includes what that gained; had the two crystals been their only source, with pure elements left over, the same cells would give 0.93 J/m², or less if those elements reacted in turn", "the valence edge is the highest level on the k-mesh, without spin–orbit coupling, so the gap and the hole barrier may be a little over this method's converged values"]}, "run_times": ["structure search with the learned potential PET-MAD, 2 runs (242 to 244 atoms): 1,013 to 1,229 s each on 16 vCPUs (AMD EPYC, Intel Xeon).", "r²SCAN relaxation (242 atoms): 635 s on 16 vCPUs (AMD EPYC).", "r²SCAN single point (242 atoms): 819 s on 60 vCPUs (Intel Xeon)."]}